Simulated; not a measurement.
{"formula": "Au2Ge", "space_group": "Pbcn", "property": "band gap", "method": {"name": "HSE06, without phonons or spin–orbit coupling", "program": "dft", "known_error": "In our tests HSE06 closed several narrow gaps, of up to 0.3 eV, and an optical one of 0.75 eV. A zero can also be false where the real crystal has a lower symmetry."}, "caution": "The crystal's structure or ground state is in some doubt; see the notes after the results.", "values": {"band_gap_eV": 0.0, "band_gap_with_spin_orbit_eV": null}, "structure": {"cell": {"a": 5.73, "b": 6.985, "c": 11.327}, "sites": [["Au", "4a", 0, 0, 0], ["Au", "4c", 0, 0.0548, 0.25], ["Au", "8d", 0.0609, 0.3388, 0.6315], ["Ge", "8d", 0.1315, 0.3298, 0.3923]], "relaxed_in": "r²SCAN", "starting_structure": "a guess, made by putting other elements into another crystal's structure, and relaxing or resizing it with learned potentials"}, "ground_state": {"method": "r²SCAN", "program": "dft", "energy_above_hull_meV_per_atom": 129, "band_gap_eV": 0.0, "band_gap_with_spin_orbit_eV": 0.0, "magnetic_order": "none"}, "notes_on_the_results": {"notes": ["HSE06 with spin–orbit coupling wasn't run, since so plain a metal would have no gap with it either.", "The remaining notes are on the crystal's structure and ground state.", "The crystal's relaxation moved far from the starting structure."]}, "run_times": {"this_property": ["HSE06 single point with band energies (24 atoms, 32 k-points, bands at 10 k-points): 1.7 min on 32 vCPUs (Intel Xeon)."]}}